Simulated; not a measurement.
{"formula": "CdPo", "space_group": "F-43m", "property": "band gap", "method": {"name": "HSE06, without phonons or spin–orbit coupling, but for the values that name the coupling", "program": "dft"}, "notes": ["The change that spin–orbit coupling makes to the gap is from HSE06 made self-consistent with it.", "In our tests on 16 gaps under 4 eV, HSE06 with the coupling was 0.2 eV narrower than measured on average, and it can be 1 eV narrower in an ionic crystal.", "The remaining notes are on the crystal's structure and ground state.", "Nearly all the compounds of Po from which the hull is built are copies of like elements' compounds, so a missing competing phase is likelier than usual."], "caution": "Some of these results are doubtful; see the notes after them.", "values": {"band_gap_eV": 0.18, "gap_type": "direct", "valence_top_at": "Γ", "conduction_bottom_at": "Γ", "least_direct_gap_eV": 0.18, "band_gap_with_spin_orbit_eV": 0.0}, "structure": {"cell": {"a": 6.706}, "sites": [["Cd", "4a", 0, 0, 0], ["Po", "4c", 0.25, 0.25, 0.25]], "relaxed_in": "r²SCAN+rVV10", "starting_structure": "a measured one from the Crystallography Open Database"}, "ground_state": {"method": "r²SCAN+rVV10", "program": "dft", "energy_above_hull_meV_per_atom": 0, "band_gap_eV": 0.0, "band_gap_with_spin_orbit_eV": 0.0, "magnetic_order": "none"}, "notes_on_the_results": {"notes": ["With the coupling, any gap is under 0.05 eV.", "The remaining notes are on the crystal's structure and ground state.", "The ground state's bands, in r²SCAN+rVV10, touch or overlap only slightly, and that functional can close a real gap."], "on_the_method": {"known_error": "In our tests on 27 semiconductors to which it gave under 1 eV, HSE06 missed the measured gap by 0.2 eV on average."}}, "run_times": {"this_property": ["HSE06 single point (2 atoms, 6×6×6 k-mesh): 7 s on 16 vCPUs (AMD EPYC).", "HSE06 single point with band energies, 2 runs (2 atoms, 6×6×6 k-mesh, bands at 2 k-points): 12 to 16 s each on 16 vCPUs (AMD EPYC).", "HSE06+SOC single point (2 atoms, 6×6×6 k-mesh): 38 s on 16 vCPUs (AMD EPYC).", "Together these used 19 vCPU-minutes."]}}